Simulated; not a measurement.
{"formula": "TlErP2Se6", "space_group": "P2_1", "property": "infrared spectrum", "method": {"name": "r²SCAN+rVV10, from the harmonic vibrations at Γ and the Born charges, with the response to a field in r²SCAN", "program": "our DFT code", "known_error": "In our tests of r²SCAN on 200 measured infrared and Raman lines of 41 crystals, half of the frequencies were within 1.6% and nine in ten within 7%, soft ones worst, but no intensity was compared with a measurement; none of those tests used our PAW files with 4f in the core."}, "notes": ["By symmetry, the optical modes are 29A + 28B, seen in both Raman and infrared spectra.", "Only a few kinds of bond are examined in naming a mode's motion, so it may also stretch others.", "The lines are at their harmonic, transverse frequencies. Stability away from Γ wasn't calculated. Intensities are areas, averaged over directions and for a mole of the formula as it's written. A relative one has the largest as 100. Brackets give the direction of the field that is absorbed. Only the main shares of the kinetic energy are given.", "The values leave out spin–orbit coupling.", "The remaining notes are on the crystal's structure and ground state.", "Er is calculated as trivalent, with its 4f electrons held in the core, so their moment and levels are left out. Its PAW file is pslibrary's, regenerated with an added f projector that was set by agreement with VASP.", "The gap in r²SCAN+rVV10 is typically 20 to 30% too narrow, by our tests.", "The ground state's values with spin–orbit coupling are our DFT code's without it, plus the changes that VASP finds in r²SCAN, since our DFT code can't add it with our PAW files that hold 4f electrons in the core."], "caution": "Some of these results are doubtful; see the notes after them.", "values": {"infrared_active_lines": 57, "strongest_line_cm-1": 426, "its_intensity_km_per_mol": 321, "total_intensity_km_per_mol": 1756, "highest_polar_longitudinal_frequency_cm-1": 509, "lines": [{"frequency_cm-1": 34, "symmetry": "A (∥ b)", "relative_intensity": 0, "raman_active": true, "kinetic_energy": "Tl 76%, Se 20%"}, {"frequency_cm-1": 35, "symmetry": "B (⊥ b)", "relative_intensity": 1, "raman_active": true, "kinetic_energy": "Tl 63%, Se 25%"}, {"frequency_cm-1": 37, "symmetry": "A (∥ b)", "relative_intensity": 0, "raman_active": true, "kinetic_energy": "Tl 89%"}, {"frequency_cm-1": 42, "symmetry": "A (∥ b)", "relative_intensity": 2, "raman_active": true, "kinetic_energy": "Tl 73%"}, {"frequency_cm-1": 44, "symmetry": "B (⊥ b)", "relative_intensity": 0, "raman_active": true, "kinetic_energy": "Tl 87%"}, {"frequency_cm-1": 51, "symmetry": "B (⊥ b)", "relative_intensity": 8, "raman_active": true, "kinetic_energy": "Tl 71%, Se 22%"}, {"frequency_cm-1": 64, "symmetry": "A (∥ b)", "relative_intensity": 2, "raman_active": true, "kinetic_energy": "Se 71%, Er 16%"}, {"frequency_cm-1": 65, "symmetry": "B (⊥ b)", "relative_intensity": 10, "raman_active": true, "kinetic_energy": "Se 66%, Er 17%", "motion": "shifts P₂Se₆ groups"}, {"frequency_cm-1": 67, "symmetry": "B (⊥ b)", "relative_intensity": 2, "raman_active": true, "kinetic_energy": "Se 72%, Er 17%"}, {"frequency_cm-1": 68, "symmetry": "A (∥ b)", "relative_intensity": 0, "raman_active": true, "kinetic_energy": "Se 69%, Er 15%", "motion": "shifts P₂Se₆ groups"}, {"frequency_cm-1": 72, "symmetry": "A (∥ b)", "relative_intensity": 0, "raman_active": true, "kinetic_energy": "Se 60%, Er 34%"}, {"frequency_cm-1": 75, "symmetry": "A (∥ b)", "relative_intensity": 1, "raman_active": true, "kinetic_energy": "Se 56%, Er 33%"}, {"frequency_cm-1": 77, "symmetry": "B (⊥ b)", "relative_intensity": 2, "raman_active": true, "kinetic_energy": "Se 89%", "motion": "bends P₂Se₆ groups"}, {"frequency_cm-1": 81, "symmetry": "B (⊥ b)", "relative_intensity": 12, "raman_active": true, "kinetic_energy": "Se 74%"}, {"frequency_cm-1": 86, "symmetry": "A (∥ b)", "relative_intensity": 15, "raman_active": true, "kinetic_energy": "Se 64%, Er 29%"}, {"frequency_cm-1": 87, "symmetry": "A (∥ b)", "relative_intensity": 0, "raman_active": true, "kinetic_energy": "Se 75%, Er 18%"}, {"frequency_cm-1": 90, "symmetry": "B (⊥ b)", "relative_intensity": 0, "raman_active": true, "kinetic_energy": "Se 64%, Er 34%"}, {"frequency_cm-1": 92, "symmetry": "A (∥ b)", "relative_intensity": 2, "raman_active": true, "kinetic_energy": "Se 71%, Er 25%"}, {"frequency_cm-1": 98, "symmetry": "B (⊥ b)", "relative_intensity": 2, "raman_active": true, "kinetic_energy": "Se 88%", "motion": "bends P₂Se₆ groups"}, {"frequency_cm-1": 98, "symmetry": "A (∥ b)", "relative_intensity": 2, "raman_active": true, "kinetic_energy": "Se 86%", "motion": "bends P₂Se₆ groups"}, {"frequency_cm-1": 100, "symmetry": "B (⊥ b)", "relative_intensity": 1, "raman_active": true, "kinetic_energy": "Se 93%"}, {"frequency_cm-1": 103, "symmetry": "B (⊥ b)", "relative_intensity": 6, "raman_active": true, "kinetic_energy": "Se 63%, Er 33%"}, {"frequency_cm-1": 106, "symmetry": "A (∥ b)", "relative_intensity": 1, "raman_active": true, "kinetic_energy": "Se 81%"}, {"frequency_cm-1": 111, "symmetry": "A (∥ b)", "relative_intensity": 10, "raman_active": true, "kinetic_energy": "Se 75%, Er 19%", "motion": "stretches Er–Se"}, {"frequency_cm-1": 111, "symmetry": "B (⊥ b)", "relative_intensity": 20, "raman_active": true, "kinetic_energy": "Se 61%, Er 32%", "motion": "stretches Er–Se"}, {"frequency_cm-1": 116, "symmetry": "B (⊥ b)", "relative_intensity": 8, "raman_active": true, "kinetic_energy": "Se 68%, Er 29%", "motion": "bends P₂Se₆ groups"}, {"frequency_cm-1": 118, "symmetry": "A (∥ b)", "relative_intensity": 2, "raman_active": true, "kinetic_energy": "Se 87%", "motion": "bends P₂Se₆ groups"}, {"frequency_cm-1": 123, "symmetry": "A (∥ b)", "relative_intensity": 0, "raman_active": true, "kinetic_energy": "Se 80%", "motion": "bends P₂Se₆ groups"}, {"frequency_cm-1": 124, "symmetry": "B (⊥ b)", "relative_intensity": 2, "raman_active": true, "kinetic_energy": "Se 78%, Er 17%", "motion": "bends P₂Se₆ groups"}, {"frequency_cm-1": 128, "symmetry": "A (∥ b)", "relative_intensity": 0, "raman_active": true, "kinetic_energy": "Se 87%", "motion": "bends P₂Se₆ groups"}, {"frequency_cm-1": 134, "symmetry": "B (⊥ b)", "relative_intensity": 2, "raman_active": true, "kinetic_energy": "Se 90%", "motion": "bends P₂Se₆ groups"}, {"frequency_cm-1": 139, "symmetry": "A (∥ b)", "relative_intensity": 1, "raman_active": true, "kinetic_energy": "Se 92%", "motion": "bends P₂Se₆ groups"}, {"frequency_cm-1": 143, "symmetry": "B (⊥ b)", "relative_intensity": 15, "raman_active": true, "kinetic_energy": "Se 90%", "motion": "bends P₂Se₆ groups"}, {"frequency_cm-1": 148, "symmetry": "A (∥ b)", "relative_intensity": 0, "raman_active": true, "kinetic_energy": "Se 92%", "motion": "bends P₂Se₆ groups"}, {"frequency_cm-1": 151, "symmetry": "A (∥ b)", "relative_intensity": 1, "raman_active": true, "kinetic_energy": "Se 93%", "motion": "bends P₂Se₆ groups"}, {"frequency_cm-1": 153, "symmetry": "B (⊥ b)", "relative_intensity": 9, "raman_active": true, "kinetic_energy": "Se 84%", "motion": "bends P₂Se₆ groups"}, {"frequency_cm-1": 156, "symmetry": "A (∥ b)", "relative_intensity": 1, "raman_active": true, "kinetic_energy": "Se 87%", "motion": "bends P₂Se₆ groups"}, {"frequency_cm-1": 159, "symmetry": "B (⊥ b)", "relative_intensity": 5, "raman_active": true, "kinetic_energy": "Se 86%", "motion": "bends P₂Se₆ groups"}, {"frequency_cm-1": 164, "symmetry": "B (⊥ b)", "relative_intensity": 6, "raman_active": true, "kinetic_energy": "Se 90%", "motion": "bends P₂Se₆ groups"}, {"frequency_cm-1": 168, "symmetry": "B (⊥ b)", "relative_intensity": 8, "raman_active": true, "kinetic_energy": "Se 90%", "motion": "bends P₂Se₆ groups"}, {"frequency_cm-1": 168, "symmetry": "A (∥ b)", "relative_intensity": 0, "raman_active": true, "kinetic_energy": "Se 89%", "motion": "bends P₂Se₆ groups"}, {"frequency_cm-1": 182, "symmetry": "B (⊥ b)", "relative_intensity": 10, "raman_active": true, "kinetic_energy": "Se 79%, P 19%", "motion": "bends P₂Se₆ groups"}, {"frequency_cm-1": 186, "symmetry": "A (∥ b)", "relative_intensity": 16, "raman_active": true, "kinetic_energy": "Se 79%, P 16%", "motion": "bends P₂Se₆ groups"}, {"frequency_cm-1": 220, "symmetry": "B (⊥ b)", "relative_intensity": 2, "raman_active": true, "kinetic_energy": "Se 96%"}, {"frequency_cm-1": 223, "symmetry": "A (∥ b)", "relative_intensity": 3, "raman_active": true, "kinetic_energy": "Se 96%"}, {"frequency_cm-1": 293, "symmetry": "A (∥ b)", "relative_intensity": 22, "raman_active": true, "kinetic_energy": "P 59%, Se 41%", "motion": "stretches P–Se symmetrically"}, {"frequency_cm-1": 294, "symmetry": "B (⊥ b)", "relative_intensity": 13, "raman_active": true, "kinetic_energy": "P 55%, Se 45%", "motion": "stretches P–Se symmetrically"}, {"frequency_cm-1": 426, "symmetry": "B (⊥ b)", "relative_intensity": 100, "raman_active": true, "kinetic_energy": "P 83%, Se 17%", "motion": "stretches P–Se antisymmetrically"}, {"frequency_cm-1": 429, "symmetry": "A (∥ b)", "relative_intensity": 17, "raman_active": true, "kinetic_energy": "P 84%, Se 15%", "motion": "stretches P–Se antisymmetrically"}, {"frequency_cm-1": 434, "symmetry": "A (∥ b)", "relative_intensity": 19, "raman_active": true, "kinetic_energy": "P 82%, Se 18%", "motion": "stretches P–Se antisymmetrically"}, {"frequency_cm-1": 438, "symmetry": "B (⊥ b)", "relative_intensity": 19, "raman_active": true, "kinetic_energy": "P 84%, Se 16%", "motion": "stretches P–Se antisymmetrically"}, {"frequency_cm-1": 449, "symmetry": "B (⊥ b)", "relative_intensity": 10, "raman_active": true, "kinetic_energy": "P 86%", "motion": "stretches P–Se antisymmetrically"}, {"frequency_cm-1": 453, "symmetry": "A (∥ b)", "relative_intensity": 4, "raman_active": true, "kinetic_energy": "P 87%", "motion": "stretches P–Se antisymmetrically"}, {"frequency_cm-1": 473, "symmetry": "A (∥ b)", "relative_intensity": 2, "raman_active": true, "kinetic_energy": "P 89%", "motion": "stretches P–Se antisymmetrically"}, {"frequency_cm-1": 477, "symmetry": "B (⊥ b)", "relative_intensity": 31, "raman_active": true, "kinetic_energy": "P 90%", "motion": "stretches P–Se"}, {"frequency_cm-1": 501, "symmetry": "B (⊥ b)", "relative_intensity": 81, "raman_active": true, "kinetic_energy": "P 85%", "motion": "stretches P–Se antisymmetrically"}, {"frequency_cm-1": 506, "symmetry": "A (∥ b)", "relative_intensity": 32, "raman_active": true, "kinetic_energy": "P 85%, Se 15%", "motion": "stretches P–Se antisymmetrically"}]}, "structure": {"cell": {"a": 6.729, "b": 7.481, "c": 10.188, "beta": 90.87}, "sites": [["Tl", "2a", 0.1787, 0, 0.491], ["Er", "2a", 0.2853, 0.776, 0.9981], ["P", "2a", 0.186, 0.2858, 0.8233], ["P", "2a", 0.3142, 0.5068, 0.7028], ["Se", "2a", 0.094, 0.6905, 0.2587], ["Se", "2a", 0.1011, 0.7204, 0.7315], ["Se", "2a", 0.1248, 0.4136, 0.0157], ["Se", "2a", 0.354, 0.4113, 0.5077], ["Se", "2a", 0.4261, 0.084, 0.8309], ["Se", "2a", 0.4262, 0.0868, 0.171]], "relaxed_in": "r²SCAN+rVV10", "starting_structure": "a calculated one from the Materials Project"}, "ground_state": {"method": "r²SCAN+rVV10", "program": "our DFT code", "energy_above_hull_meV_per_atom": 0, "magnetic_order_without_4f_moments": "none"}, "notes_on_the_results": {"notes": ["The second strongest line, at 501 cm⁻¹, is 81% as strong as the strongest, so a small error could make them change places.", "The Born charges, as means over directions and each element's atoms, are 2.15 for Tl, 3.53 for Er, 1.88 for P and −1.57 for Se. A line's dipole needn't follow from the mean Born charges, since their principal values run from 2.87 to 4.12 for Er, from 0.74 to 3.23 for P and from −2.80 to −0.65 for Se."]}, "run_times": {"this_property": ["Our DFT code, r²SCAN+rVV10 finite-difference Γ-point phonons with their ground state (20 atoms, 36 k-points): 41 min on 16 vCPUs (Intel Xeon).", "Our DFT code, r²SCAN DFPT permittivity and Born charges with their ground state (20 atoms, 36 k-points, 4×4×4 k-mesh for the field's response in a reduced basis): 11 min on 16 vCPUs (Intel Xeon).", "Together these used 14 vCPU-hours."]}}